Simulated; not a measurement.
{"formula": "Mg2InBi", "space_group": "P4/mmm", "property": "plasma frequency and Fermi velocity", "method": {"name": "r²SCAN+rVV10", "program": "The DFT code and BoltzTraP2 26.3.1", "known_error": "In our tests on 28 metals, its plasma frequencies missed the measured ones by 13% in the median and were mostly too high, most of all in the magnets Fe and FeSn, at 1.7 and 2.6 times the measured."}, "notes": ["BoltzTraP2 interpolated the bands from 486 irreducible k-points. The sums over the Fermi surface are at 300 K, without spin–orbit coupling. The plasma frequency is Drude's, unscreened. All electrons are taken to have one mean free path λ, which isn't calculated. Correlations that make electrons heavier are left out."], "structure": {"cell": {"a": 4.832, "c": 4.215}, "sites": [["Mg", "2e", 0, 0.5, 0.5], ["In", "1a", 0, 0, 0], ["Bi", "1c", 0.5, 0.5, 0]], "relaxed_in": "r²SCAN+rVV10", "starting_structure": "a calculated one from the Alexandria database"}, "values": {"plasma_frequency_eV": 7.54, "rms_fermi_velocity_1e5_m_per_s": 13.4, "resistivity_times_mean_free_path_1e-16_ohm_m2": 12.0, "lowest_plasma_frequency_eV": 7.39, "highest_plasma_frequency_eV": 7.61, "resistivity_times_mean_free_path_along_best_axis_1e-16_ohm_m2": 12.0, "resistivity_times_mean_free_path_along_worst_axis_1e-16_ohm_m2": 12.0}, "ground_state": {"method": "r²SCAN+rVV10", "program": "dft", "energy_above_hull_meV_per_atom": 119, "magnetic_order": "none"}, "notes_on_the_results": {"notes": ["The plasma frequency is 7.61 eV in the ab plane and 7.39 along c, with a root mean square of 7.54. On their own k-mesh, these sums have 0.30 states per eV and atom at the Fermi level."]}, "run_times": {"this_property": ["r²SCAN+rVV10 single point with band energies, 4 runs (4 atoms, 432 k-points): from 11 s (bands at 84 k-points) to 20 s (bands at 320 k-points) on 4 vCPUs (Intel Xeon), summing to 67 s.", "r²SCAN+rVV10 single point with band energies (4 atoms, 432 k-points, bands at 486 k-points): 6 s on 16 vCPUs (Intel Xeon).", "BoltzTraP2, band interpolation and Boltzmann transport, 3 runs (4 atoms, 4 bands): from 10 s (84 irreducible k-points) to 12 s (486 irreducible k-points) on 4 vCPUs (AMD EPYC), summing to 34 s.", "Together these used 8.3 vCPU-minutes."]}}